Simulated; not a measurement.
{"formula": "PdAg3Au2", "space_group": "P6/mmm", "property": "orbital make-up of the electronic states", "method": {"name": "r²SCAN, with Löwdin's projections of the states", "program": "our DFT code", "known_error": "In our tests on 61 crystals, our DFT code and VASP agreed within 0.05 eV on a centre and 1 point on a share nine times in ten, but another choice of orbitals often changes a share by 10 to 60% of itself, and typically moves a centre by 0.1 eV, or by 0.3 for an early metal's d and 0.7 for a metal's p."}, "notes": ["Our DFT code projects the states on free atoms' orbitals, made orthogonal by Löwdin's method, and our own script averages over energy, so counts and shares are approximate.", "A shell's centre is the mean energy of the middle 80% of its filled states, over all its element's atoms, and its marks are the means around their 10% and 90% points. Its count includes its share of the bonds, so a formally empty shell has one too.", "Energies are from the Fermi level, and states are counted down to −12 eV. A shell may have gaps between its marks, so its centre is a mean and needn't be a level. Weight in a distant band can pull a mark far out, and the centre too.", "Densities of states are of both spins, and are converged to about 5%, except beside narrow peaks and in dips. Those at the Fermi level are averaged over about 0.1 eV, so beside a steep edge they take in its tail.", "These states are calculated without spin–orbit coupling, which would split Au 5d."], "caution": "Some of these results are doubtful; see the notes after them.", "structure": {"cell": {"a": 9.273, "c": 2.765}, "sites": [["Pd", "2c", "1/3", "2/3", 0], ["Ag", "6l", 0.1678, 0.3356, 0], ["Au", "1b", 0, 0, 0.5], ["Au", "3g", 0.5, 0, 0.5]], "relaxed_in": "r²SCAN", "starting_structure": "a calculated one from the Alexandria database"}, "values": {"filled_shells": {"Pd 4d": {"electrons_per_atom": 9.5, "centre_eV": -2.03, "lower_mark_eV": -4.6, "upper_mark_eV": -0.8}, "Ag 4d": {"electrons_per_atom": 9.9, "centre_eV": -4.66, "lower_mark_eV": -6.1, "upper_mark_eV": -2.9}, "Au 5d": {"electrons_per_atom": 9.8, "centre_eV": -4.19, "lower_mark_eV": -6.0, "upper_mark_eV": -2.5}}, "states_at_the_fermi_level_per_eV_per_atom": 0.28, "mean_states_per_eV_per_atom_in_ranges_from_the_fermi_level": {"−1.5 to 0 eV": 0.6, "−0.3 to 0 eV": 0.29, "0 to 0.3 eV": 0.29, "0 to 1.5 eV": 0.27}, "shares_at_the_fermi_level_percent": {"Pd 4d": 21, "Au 5d": 9, "Ag 4d": 8, "the rest": 62}, "states_at_the_fermi_level_per_eV_per_atom_of_its_element": {"Pd 4d": 0.36, "Ag 4d": 0.043, "Au 5d": 0.078}}, "ground_state": {"method": "r²SCAN", "program": "our DFT code", "energy_above_hull_meV_per_atom": 93, "magnetic_order": "none"}, "notes_on_the_results": {"notes": ["Within 1.5 eV of the Fermi level the density of states, per eV and atom and averaged over about 0.1 eV, is highest (1.36) at the lower end of that range. Within 1.5 eV of the Fermi level it is lowest (0.22) at +1.15 eV.", "The rest of the states lies in shells that aren't named, such as most elements' outer s, or in no orbital, as between the atoms. At the Fermi level it is so large that the named shells are a poor description. Most metals' empty p shells aren't projected on, so their neighbours' counts and shares take in part of that weight."]}, "run_times": {"this_property": ["Our DFT code, r²SCAN single point with density of states (12 atoms, 325 k-points, 1,536-point k-mesh for the density of states): 24 s on 16 vCPUs (Intel Xeon)."]}}